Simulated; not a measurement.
{"formula": "LaInO3", "space_group": "Pnma", "property": "relaxed structure and ground state", "method": {"name": "PBEsol", "program": "dft", "in_general": "The crystal is relaxed with density functional theory in a plane-wave PAW code, using PBEsol, a GGA functional, with spin. DFT starts from a learned potential's guess (PET-MAD or PET-OMat) where that lies near the starting structure, and from the starting structure too where the guess goes far. A few collinear magnetic orders are tried wherever a moment survives, and the relaxation keeps the starting symmetry unless such an order lowers it. All this is at 0 K, for perfectly ordered crystals, without zero-point energy, spin–orbit coupling, a Hubbard U or long-range dispersion forces."}, "structure": {"cell": {"a": 5.942, "b": 8.217, "c": 5.701}, "sites": [["La", "4c", 0.0568, 0.25, 0.4825], ["In", "4a", 0, 0, 0], ["O", "4c", 0.452, 0.25, 0.6174], ["O", "8d", 0.1978, 0.5623, 0.6951]], "relaxed_in": "PBEsol", "starting_structure": "a measured one from the Crystallography Open Database", "before_relaxation": {"space_group": "Pnma", "cell": {"a": 5.94, "b": 8.216, "c": 5.723}, "sites": [["La", "4c", 0.0551, 0.25, 0.4831], ["In", "4a", 0, 0, 0], ["O", "4c", 0.471, 0.25, 0.615], ["O", "8d", 0.209, 0.5623, 0.692]]}}, "values": {"volume_Å3_per_atom": 13.92, "density_g_per_cm3": 7.2, "formation_energy_eV_per_atom": -2.571, "band_gap_eV": 2.88, "least_direct_gap_eV": 2.88, "magnetic_order": "none"}, "measured": ["Measured at 295 K: a = 5.940 Å, b = 8.216 Å and c = 5.723 Å (Park et al., Acta Crystallographica C, 2003; COD 2013696). The relaxed volume is 0.3% smaller. In the measured cell, the relaxed fractional coordinates put every atom within 0.12 Å of its measured place."], "notes_on_the_results": {"notes": ["Relaxed LaInO₃: space group Pnma, 20 atoms in the primitive cell, 13.92 Å³ per atom, 7.20 g/cm³", "Neighbours: La has 8 O at 2.36 to 2.96 Å [1 more O at 3.48 Å]. In has 6 O (2 at 2.16, 2 at 2.17 and 2 at 2.18 Å) [InO₆ octahedron]. O1 has 2 In at 2.18 Å and 2 La at 2.36 and 2.47 Å. O2 has 2 In at 2.16 and 2.17 Å and 3 La (1 at 2.39, 1 at 2.68 and 1 at 2.96 Å). The shortest La–In distance is 3.34 Å and La–La 3.98 Å.", "Formation energy: −2.571 eV per atom, from double hcp La (space group P6_3/mmc), tetragonal In (space group I4/mmm) and O₂ molecules.", "Magnetism: no moments survive from a start with parallel spins.", "Band gap (PBEsol): 2.88 eV, direct, at Γ."]}, "run_times": {"this_calculation": ["PBEsol single point, 2 runs (20 atoms): 10 s (36 k-points, spin-polarised) and 15 s (150 k-points) on 4 vCPUs (AMD EPYC).", "PBEsol relaxation (20 atoms, 36 k-points, 5 steps): 10 s on 4 vCPUs (AMD EPYC).", "PBEsol single point with band energies (20 atoms, 36 k-points, bands at 72 k-points): 8 s on 16 vCPUs (AMD EPYC).", "PBEsol single point with band energies (20 atoms, 36 k-points, bands at 4 k-points): 10 s on 4 vCPUs (AMD EPYC).", "Together these used 5.1 vCPU-minutes."]}}